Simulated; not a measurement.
{"formula": "FeCO3", "space_group": "R-3c", "property": "relaxed structure and ground state", "method": {"name": "LAK", "program": "VASP 6.6.1", "in_general": "The crystal is relaxed with density functional theory in VASP, a plane-wave PAW code, using LAK, a meta-GGA functional, with spin. DFT starts from a learned potential's guess (PET-MAD or PET-OMat) where that lies near the starting structure, and from the starting structure too where the guess goes far. A few collinear magnetic orders are tried wherever a moment survives, and the relaxation keeps the starting symmetry unless such an order lowers it. All this is at 0 K, for perfectly ordered crystals, without zero-point energy, spin–orbit coupling, a Hubbard U or long-range dispersion forces. VASP gives the energies, forces and stresses, and our own optimiser moves the atoms and the cell, with the stress corrected for the finite cutoff."}, "structure": {"cell": {"a": 4.715, "c": 15.449}, "sites": [["Fe", "6b", 0, 0, 0], ["C", "6a", 0, 0, 0.25], ["O", "18e", 0.2734, 0, 0.25]], "relaxed_in": "LAK", "starting_structure": "a measured one from the Crystallography Open Database", "before_relaxation": {"space_group": "R-3c", "cell": {"a": 4.687, "c": 15.383}, "sites": [["Fe", "6b", 0, 0, 0], ["C", "6a", 0, 0, 0.25], ["O", "18e", 0.2743, 0, 0.25]]}}, "values": {"volume_Å3_per_atom": 9.92, "density_g_per_cm3": 3.88, "formation_energy_eV_per_atom": -1.521, "band_gap_eV": 1.2, "least_direct_gap_eV": 1.22, "magnetic_order": "antiferromagnetic", "net_spin_moment_μB_per_formula_unit": 0.0, "largest_atomic_spin_moment_μB": 3.47}, "measured": ["Measured at an unlisted temperature: a = 4.687 Å and c = 15.383 Å (Elliot, Acta Crystallographica B, 2010; COD 2104746). The relaxed volume is 1.6% larger. In the measured cell, the relaxed fractional coordinates put every atom within 0.01 Å of its measured place."], "notes_on_the_results": {"notes": ["Relaxed FeCO₃: space group R-3c, 10 atoms in the primitive cell, 9.92 Å³ per atom, 3.88 g/cm³", "Neighbours: Fe has 6 O at 2.16 Å [FeO₆ octahedron]. C has 3 O at 1.29 Å. O has 1 C at 1.29 Å and 2 Fe at 2.16 Å. The shortest Fe–Fe distance is 3.75 Å.", "Formation energy: −1.521 eV per atom, from ferromagnetic bcc Fe (space group Im-3m), graphite (space group P6_3/mmc) and O₂ molecules.", "Magnetism: antiferromagnetic, with no net moment. Spins are opposed in all of the Fe–Fe pairs at 3.75 Å and in none at 4.72 Å. The spins form alternating (001) layers, 2.6 Å apart. The moments within atomic spheres, whose radii are about 0.4 of each atom's shortest bond and so grow with it, are Fe ±3.47 μB.", "This is the lowest state found from 18 collinear starts. On one structure close to the final one, rougher runs with fewer k-points give the states these energies in meV per Fe, by the share of Fe–Fe pairs that are opposed: none at 3.72 Å and all at 3.80 Å, −11.4; all at 3.72 Å and none at 3.80 Å, −10.3; this order (all at 3.72 Å and all at 3.80 Å), −8.6; half at 3.72 Å and all at 3.80 Å, −6.8; parallel, 0. With each relaxed and with the full k-points, this state lies 8.2 meV per Fe below parallel spins. The order that is lowest in the list ends 0.4 meV per Fe above this one. The list leaves out further states, from −5.1 up.", "The starting symmetry leaves electrons in a partly filled degenerate level, so strains that split it were tried too, and led to this state.", "Parallel spins gain 265 meV per Fe on leaving the crystal's symmetry, under which the electrons share a degenerate level's orbitals equally. That comes from filling some of those orbitals rather than others, together with the distortion, and mostly from the filling if the atoms hardly move. The comparison of the orders allows for it.", "That distortion strains the crystal by up to 1.6% and shifts atoms by up to 0.05 Å, which is averaged out in the structure above. Before that averaging, Fe has 6 O (2 at 2.09 and 4 at 2.19 Å).", "Band gap (LAK): 1.20 eV, indirect, from Γ to the zone-boundary point k = (0, 0, 1.5). The least direct gap is 1.22 eV, at the zone-boundary point k = (0, 0, 1.5). Here k is in the reciprocal axes of the conventional cell."]}, "run_times": {"this_calculation": ["VASP, LAK single point, 18 runs (light settings): from 79 s (10 atoms, 196 k-points) to 16 min (20 atoms, 48 k-points, spin-polarised) on 4 vCPUs, summing to 1.7 h.", "VASP, LAK single point, 13 runs (spin-polarised): from 3.0 min (10 atoms, 200 k-points) to 2.4 h (40 atoms, 64 k-points) on 16 vCPUs, summing to 7.6 h.", "The learned potential PET-OMat, finite-difference Hessian to precondition DFT's relaxation, 10 runs: from 7 s (10 atoms) to 13 s (40 atoms) on 4 vCPUs, summing to 1.7 min.", "VASP, LAK relaxation, 10 runs (spin-polarised): from 4.8 min (10 atoms, 200 k-points, 3 steps) to 5.1 h (40 atoms, 12 k-points, 11 steps) on 16 vCPUs, summing to 10 h.", "VASP, LAK single point with band energies (10 atoms, 200 k-points, bands at 431 k-points, spin-polarised): 18 min on 16 vCPUs (AMD EPYC).", "Together these used 296 vCPU-hours."]}}